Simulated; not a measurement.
{"formula": "ZnGeN2", "space_group": "Pna2_1", "property": "the gap in a hybrid made for molecules, with unscreened exchange at long range", "method": {"name": "a long-range corrected hybrid, starting from the crystal as relaxed in r²SCAN", "program": "dft", "settings": {"hybrid": "LC-wPBE"}, "run_in": "LC-ωPBE", "as_run": ["The DFT code calculated the crystal as relaxed in r²SCAN, with no atom moved, in LC-ωPBE, which has no exact exchange at short range and 100% at long range, on PBE."], "in_general": "CAM-B3LYP (Yanai et al., 2004) and LC-ωPBE (Vydrov and Scuseria, 2006) lack a crystal's screening. Spin–orbit coupling and zero-point motion are left out. Allowing for those, in our tests CAM-B3LYP's gaps were 1 to 3 eV too wide in semiconductors and main-group oxides, and LC-ωPBE's 4 to 5, reaching 5 and 7 with partly filled d shells. CAM-B3LYP was within about 1 eV in alkali halides and alkaline-earth fluorides. The DFT code gives the levels and the moments. Our own scripts find the band edges, taking levels between the k-mesh's points from a like hybrid of shorter range."}, "notes": ["The DFT code calculated the crystal as relaxed in r²SCAN, with no atom moved, in LC-ωPBE, which has no exact exchange at short range and 100% at long range, on PBE."], "values": {"band_gap_by_LC-ωPBE_in_eV": 8.58}, "structure": {"cell": {"a": 5.447, "b": 6.425, "c": 5.188}, "sites": [["Zn", "4a", 0.0837, 0.1246, 0], ["Ge", "4a", 0.0767, 0.6254, 0.0008], ["N", "4a", 0.0661, 0.61, 0.3595], ["N", "4a", 0.0979, 0.1403, 0.3929]], "relaxed_in": "r²SCAN", "starting_structure": "a measured one from the Crystallography Open Database"}, "notes_on_the_results": {"notes": ["Band gap (LC-ωPBE): 8.58 eV, direct, at Γ. r²SCAN's own gap is 2.30 eV, and direct."]}, "run_times": {"this_calculation": ["LC-ωPBE single point (16 atoms, 54 k-points): 1.8 min on 16 vCPUs (AMD EPYC).", "The DFT code, double-range-separated hybrid single point with band energies (16 atoms, 54 k-points, bands at 3 k-points): 69 s on 16 vCPUs (AMD EPYC).", "Together these used 46 vCPU-minutes."]}}